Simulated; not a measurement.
{"formula": "Ra3SrBi2O9", "space_group": "P-3m1", "property": "refractive index and optical absorption", "method": {"name": "r²SCAN by independent particles, moved to HSE06's gap, without excitons, local fields, phonons or spin–orbit coupling", "program": "dft", "known_error": "In our tests on 54 crystals with direct gaps over 1.2 eV, it missed the refractive index measured below the gap by 3% on average, while Abbe numbers were about a quarter too high, and absorption near the edge was often only half the measured."}, "notes": ["The onsets share the error of HSE06's gap. In our tests on 150 semiconductors to which it gave 1 to 4 eV, HSE06 missed the measured gap by 0.3 eV on average, and was up to about 1 eV too narrow in ionic ones.", "The remaining notes are on the crystal's structure and ground state.", "Nearly all the compounds of Ra from which the hull is built are copies of like elements' compounds, so a missing competing phase is likelier than usual."], "caution": "Some of these results are doubtful; see the notes after them.", "structure": {"cell": {"a": 6.208, "c": 7.678}, "sites": [["Ra", "1a", 0, 0, 0], ["Ra", "2d", "1/3", "2/3", 0.3324], ["Sr", "1b", 0, 0, 0.5], ["Bi", "2d", "1/3", "2/3", 0.8348], ["O", "3e", 0.5, 0, 0], ["O", "6i", 0.175, 0.825, 0.6879]], "relaxed_in": "r²SCAN", "starting_structure": "a guess, made by putting other elements into another crystal's structure, with its cell estimated from like compounds, by learned potentials and a fit to DFT's volumes"}, "values": {"refractive_index_at_long_wavelengths": 2.2, "electronic_permittivity": 4.84, "refractive_index_at_589_nm": 2.43, "refractive_index_at_589_nm_by_polarisation": {"across c": 2.46, "along c": 2.38}, "birefringence_at_long_wavelengths": 0.013, "birefringence_at_589_nm": 0.079, "abbe_number": null, "onset_of_direct_absorption_at_1_per_μm_eV": 1.73, "onset_above_band_gap_eV": 0.43, "onset_of_direct_absorption_at_10_per_μm_eV": 2.69, "direct_absorption_at_589_nm_per_μm": 5.0, "efficiency_of_an_ideal_solar_cell_0.5_μm_thick_by_direct_absorption_percent": 20.2}, "ground_state": {"method": "r²SCAN", "program": "dft", "energy_above_hull_meV_per_atom": 0, "magnetic_order": "none"}, "notes_on_the_results": {"notes": ["Every transition is moved up by 0.73 eV, which makes the least direct gap 1.32 eV, as in HSE06. The band gap in HSE06 is 1.30 eV, and without phonons nothing is absorbed between the two.", "The transition across r²SCAN's least direct gap, at Γ, is weak: its Kane energy 2|p|²/m is 0.02 eV, as a mean over polarisations (0.02 across c and 0.00 along c). That is summed over the 2 transitions within about 0.03 eV of the lowest. The first transition at that point whose mean Kane energy is 1 eV or more lies 0.60 eV higher.", "Direct absorption that is under 1 per μm, but can still matter in a thick piece, begins at the least direct gap of 1.32 eV.", "Some polarisation reaches 1 per μm at 1.69 eV, and at 1.91 eV all of them do, a spread of 0.22 eV. By axis, it is first reached at 1.91 eV across c and 1.69 eV along c.", "Up to 8 eV, the mean ε₂, smoothed by 0.1 eV, has peaks of 2.5 at 3.7 eV, 2.0 at 5.4 eV and 3.0 at 7.0 eV.", "Light of 589 nm lies above the direct gap, so the index there is the real part of a complex one, which we haven't tested and which can change fast with the wavelength. The mean index doesn't rise from 656 nm to 486, where it is 2.45 and 2.38, so it has no Abbe number.", "Sunlight (AM1.5G) offers 35.9 mA/cm² above the band gap of 1.30 eV, of which a film 500 nm thick on a mirror, with no reflection at its front, absorbs 22.2. With only the radiative loss of a perfect absorber with that gap, a film's efficiency would be 20.2%. That is as uncertain as the absorption near the edge.", "The shift exceeds the gap that it corrects, so the strength of the absorption near the edge is uncertain. If p, d or f levels of Bi form a band edge, spin–orbit coupling mixes them, which can brighten a weak or forbidden transition, though not one that parity forbids, and can shrink the spread between polarisations.", "Spin–orbit coupling, which is left out, narrows the least direct gap by 0.07 eV, and may move the onsets by as much.", "The remaining notes are on the crystal's structure and ground state.", "In r²SCAN, a gap as narrow as this crystal's is often half the real one, or less."]}, "run_times": {"this_property": ["HSE06 single point with band energies (15 atoms, 72 k-points, bands at 2 k-points): 23 s on 32 vCPUs (AMD EPYC).", "r²SCAN single point with independent-particle optics, 2 runs (15 atoms, 144 k-points): 41 s (1 k-point for the optics, 41 empty bands) and 30 min (72 empty bands, k·p interpolation between the k-points) on 4 vCPUs (Intel Xeon).", "Together these used 2.3 vCPU-hours."]}}